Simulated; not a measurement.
{"formula": "Cs3V2Br9", "space_group": "P6_3/mmc", "property": "relaxed structure and formation energy", "method": {"name": "r²SCAN+U+rVV10 (U = 1 eV on V)", "program": "dft", "known_error": "On oxides and halides with a U in our tests, it missed measured formation enthalpies by 0.03 eV per atom and volumes by 2% on average. Its competing phases and elements may have used any of our builds. Put on one zero, their energies agreed within 0.13 meV per atom in nine of ten, but about one magnetic run in fifty ended in another state."}, "notes": ["A learned potential took the relaxation's first steps, and DFT finished it. No distortion of lower symmetry was looked for, except any that an order of spins or orbitals brings, so the crystal may be unstable against one.", "The hull is built from a list of measured and predicted phases of these elements, in the same method. Most of those were relaxed by a learned potential and then loosely by DFT, which in a few left the potential's cell as it was.", "The energies of the metals with a U, and of O₂, F₂ and Cl₂, each have a shift that is fitted to measured formation enthalpies.", "A label such as Cs1 counts that element's sites, in the structure's order.", "The formation energy is relative to bcc Cs, V's fitted energy and solid Br₂.", "Our list of phases has no other structure of this formula, so none was compared.", "In our tests on five chlorides and bromides, the gap in r²SCAN with a U was up to 1.5 eV too narrow.", "r²SCAN+U+rVV10 can choose the wrong magnetic order, or give one to a crystal that really has none."], "caution": "Some of these results are doubtful; see the notes after them.", "values": {"formation_energy_eV_per_atom": -1.555, "energy_above_hull_meV_per_atom": 0, "band_gap_eV": 1.03, "gap_is_direct": false, "least_direct_gap_eV": 1.2, "density_g_per_cm3": 4.44, "volume_Å3_per_atom": 32.59, "magnetic_order": "ferromagnetic", "kind_of_order_is_decided_in_this_method": false, "net_moment_μB_per_formula_unit": 4.0, "dimensions_of_bonding": 3, "is_polar": false, "nearest_neighbours_Å": {"V–Br": 2.47, "Cs–Br": 3.75}, "neighbours": {"Cs1": "12 Br (6 at 3.75 and 6 at 3.77 Å) [CsBr₁₂ anticuboctahedron]", "Cs2": "12 Br (3 at 3.75, 6 at 3.77 and 3 at 3.94 Å) [CsBr₁₂ cuboctahedron]", "V": "6 Br (3 at 2.47 and 3 at 2.67 Å) [VBr₆ octahedron, angles 82 to 95°]", "Br1": "2 V at 2.67 Å (81° apart) and 4 Cs (2 at 3.77 and 2 at 3.94 Å)", "Br2": "1 V at 2.47 Å and 4 Cs (2 at 3.75 and 2 at 3.77 Å)"}, "shortest_distances_of_other_pairs_Å": {"V–V": 3.46}, "lowest_mixture_of_other_formulas": [{"formula": "Cs2VBr6", "space_group": "I4/mmm", "share_of_atoms": 0.643, "formation_energy_eV_per_atom": -1.45, "structure_is_by_analogy": true}, {"formula": "CsVBr3", "space_group": "P6_3/mmc", "share_of_atoms": 0.357, "formation_energy_eV_per_atom": -1.617, "structure_is_from": "the Materials Project"}], "energy_above_that_mixture_meV_per_atom": -45}, "structure": {"cell": {"a": 7.525, "c": 18.605}, "sites": [["Cs", "2b", 0, 0, 0.25], ["Cs", "4f", "1/3", "2/3", 0.0784], ["V", "4f", "1/3", "2/3", 0.6571], ["Br", "6h", 0.511, 0.022, 0.25], ["Br", "12k", 0.1718, 0.3436, 0.5882]], "relaxed_in": "r²SCAN+U+rVV10 (U = 1 eV on V)", "before_relaxation": {"source": "a guess, made by putting other elements into another crystal's structure, and relaxing or resizing it with learned potentials", "space_group": "P6_3/mmc", "cell": {"a": 7.709, "c": 19.383}, "sites": [["Cs", "2b", 0, 0, 0.25], ["Cs", "4f", "1/3", "2/3", 0.0766], ["V", "4f", "1/3", "2/3", 0.6605], ["Br", "6h", 0.5169, 0.0338, 0.25], ["Br", "12k", 0.1772, 0.3544, 0.5914]]}}, "notes_on_the_results": {"notes": ["Another state ties with parallel spins, which are shown by convention.", "The lowest orders that were compared lie within 1 meV per magnetic atom of each other, so in this method the crystal would order only below about 10 K, if at all, unless other pairs of spins couple more strongly.", "Through its 6 Br, V shares a face with 1 V. That count leaves out Cs.", "The magnetic order is undecided, since the lowest states are too close to rank with confidence.", "The gap depends on the order: in r²SCAN+U+rVV10 and on the same k-points, another state, with opposed spins and no net moment, has a gap that is 0.17 eV wider.", "Occupations of the d shells' natural orbitals, out of 1 for each spin, with U = 1 eV on V: V, majority 0.99 × 2, 0.31 × 2, 0.16 and minority 0.24 × 2, 0.10, 0.07 × 2.", "The electrons with a U may settle in several states, and this is the lowest that a search found in this cell.", "The band gap is indirect, from M to Γ. Both edges of the gap belong to the majority spin. The least direct gap within one spin lies at a point near k = (0.22, 0, 0). Here k is in the reciprocal axes of the conventional cell."]}, "run_times": {"relaxation_and_ground_state": ["The learned potential PET-OMat, first guess at the structure, which DFT may not use (28 atoms): 9 s on 4 vCPUs (AMD EPYC).", "r²SCAN+U+rVV10 single point, 17 runs (spin-polarised): from 8 s (28 atoms, 18 k-points, light settings) to 76 s (56 atoms, 36 k-points) on 16 vCPUs (AMD EPYC), summing to 5.7 min.", "r²SCAN+U+rVV10 single point, 3 runs (28 atoms, light settings): from 23 s to 43 s (both of those: 9 k-points, spin-polarised) on 4 vCPUs (Intel Xeon), summing to 1.7 min.", "r²SCAN+U+rVV10 search for the lowest filling of the orbitals, 2 runs (28 atoms, 4 k-points, spin-polarised, light settings): 40 s to 4.0 min each on 4 vCPUs (Intel Xeon).", "r²SCAN+U+rVV10 relaxation (28 atoms, 18 k-points, spin-polarised, 7 steps): 22 s on 16 vCPUs (AMD EPYC).", "r²SCAN+U+rVV10 single point with band energies, 2 runs (28 atoms, 72 k-points, spin-polarised): 23 s (bands at 18 k-points) and 31 s (bands at 26 k-points) on 16 vCPUs (AMD EPYC).", "Together these used 2.3 vCPU-hours."]}}